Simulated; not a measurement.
{"formula": "ScTi2Co9", "space_group": "R-3m", "property": "electric field gradients and quadrupole couplings", "method": {"name": "r²SCAN", "program": "dft", "known_error": "In our tests on 74 crystals, none a known magnet or with a U, 83 quadrupole couplings lay typically 10% from the measured ones, but small ones can be far off, and in four salts with nearly degenerate d orbitals Fe's Mössbauer splittings were mostly 1.6 to 3 times too large."}, "notes": ["The gradients are for atoms at rest. Vzz is the tensor's principal value of largest size. A coupling is the size of eQVzz/h, for the isotope's tabulated quadrupole moment Q (Stone, IAEA, INDC(NDS)-0833, 2021). A site's number counts its element's sites in the structure's order.", "The remaining notes are on the crystal's structure and ground state.", "r²SCAN puts the magnetic metals Cr, Fe and Co too low in energy beside many of their compounds, so one that has been made can seem unstable, most of all where that element is among its competing phases.", "r²SCAN can give a metal moments that are too large, or that the real one lacks, and can choose the wrong order."], "caution": "Some of these results are doubtful; see the notes after them.", "structure": {"cell": {"a": 4.755, "c": 23.146}, "sites": [["Sc", "3a", 0, 0, 0], ["Ti", "6c", 0, 0, 0.1418], ["Co", "3b", 0, 0, 0.5], ["Co", "6c", 0, 0, 0.3352], ["Co", "18h", 0.1633, 0.8367, 0.2478]], "relaxed_in": "r²SCAN", "starting_structure": "a calculated one from the Alexandria database"}, "values": {"sites": {"Sc": {"Vzz_1e21_V_per_m2": 3.07, "asymmetry": 0.01, "Vzz_axis": "along c", "isotope": "45Sc", "quadrupole_coupling_size_MHz": 16.3, "highest_NQR_line_MHz": 3.5}, "Ti": {"Vzz_1e21_V_per_m2": 1.74, "asymmetry": 0.12, "isotope": "49Ti", "quadrupole_coupling_size_MHz": 10.4, "highest_NQR_line_MHz": 2.22}, "Co1": {"Vzz_1e21_V_per_m2": -3.41, "asymmetry": 0.3, "isotope": "59Co", "quadrupole_coupling_size_MHz": 34.7, "highest_NQR_line_MHz": 7.36}, "Co2": {"Vzz_1e21_V_per_m2": -4.3, "asymmetry": 0.18, "isotope": "59Co", "quadrupole_coupling_size_MHz": 43.6, "highest_NQR_line_MHz": 9.32}, "Co3": {"Vzz_1e21_V_per_m2": -6.04, "asymmetry": 0.29, "isotope": "59Co", "quadrupole_coupling_size_MHz": 61.3, "highest_NQR_line_MHz": 13.0}}}, "ground_state": {"method": "r²SCAN", "program": "dft", "energy_above_hull_meV_per_atom": 40, "magnetic_order": "ferrimagnetic"}, "notes_on_the_results": {"notes": ["At Ti, Co1, Co2 and Co3, a coarser mesh of k-points may change the gradient by up to a quarter, or by 0.04 × 10²¹ V/m² where it is small.", "The gradients are those of the magnetic state, whose order, uneven filling of the orbitals or slight distortion can give a site a gradient or an asymmetry that the structure's symmetry forbids. Where it makes a site's atoms differ, the largest is given. Vzz runs from −6.04 to −5.77 at Co3. An NQR line leaves out the hyperfine field of that order, which would split it.", "The remaining notes are on the crystal's structure and ground state.", "In its magnetic order, a distortion strains the crystal by up to 0.9% and shifts atoms by up to 0.01 Å, which is averaged out in the structure that is given."]}, "run_times": {"this_property": ["r²SCAN single point with electric field gradients, 2 runs (12 atoms, spin-polarised): 92 s (576 k-points) and 2.1 min (1,372 k-points) on 16 vCPUs (AMD EPYC)."]}}